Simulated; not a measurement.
{"formula": "AgCuGeSe3", "space_group": "Cc", "property": "effective masses", "method": {"name": "r²SCAN without spin–orbit coupling or phonons, as the bare bands' conductivity masses, averaged over each edge's carriers at 300 K", "program": "The DFT code and BoltzTraP2 26.3.1", "known_error": "Our tests don't cover masses that fail their checks, or that are from a gap under 0.1 eV."}, "notes": ["Carrier masses, by BoltzTraP2 on the DFT code's bands in r²SCAN without spin–orbit coupling, whose gap is 0.09 eV. They are averaged over the carriers in all of a band edge's valleys at 300 K, with one relaxation time. Below, k is in the reciprocal axes of the conventional cell. The figures in these notes are only a guide, and aren't given as values.", "The remaining notes are on the crystal's structure and ground state.", "r²SCAN puts Cu's and Ag's filled d levels too high, so such a compound's gap is typically 0.6 to 1.1 eV too narrow, and can close."], "caution": "Some of these results are doubtful; see the notes after them.", "values": {"electron_mass_mₑ": null, "hole_mass_mₑ": null}, "structure": {"cell": {"a": 7.029, "b": 12.172, "c": 7.079, "beta": 111.36}, "sites": [["Ag", "4a", 0, 0.2505, 0], ["Cu", "4a", -0.0023, 0.0849, 0.4864], ["Ge", "4a", 0.0222, 0.417, 0.5151], ["Se", "4a", 0.3703, 0.0724, 0.6349], ["Se", "4a", 0.3823, 0.4305, 0.6252], ["Se", "4a", 0.4028, 0.2474, 0.103]], "relaxed_in": "r²SCAN", "starting_structure": "a calculated one from the Materials Project"}, "ground_state": {"method": "r²SCAN", "program": "dft", "energy_above_hull_meV_per_atom": 20, "magnetic_order": "none"}, "notes_on_the_results": {"notes": ["Electrons, whose edge lies at Γ: 0.087 mₑ at 4° from the normal to the ab plane, 0.17 along b and 0.17 at 4° from a, with a harmonic mean of 0.13. Their density-of-states mass, with all bands and valleys, is 0.13 mₑ. At the edge's own wavevector, the next band lies 0.76 eV higher. Among the states within 0.1 eV of the edge, that vertical distance falls to about 0.67 eV.", "Holes, whose edge lies at a point near k = (0.13, 0.12, −0.04): 0.27 mₑ at 3° from the normal to the ab plane, 1.38 along b and 2.00 at 3° from a, with a harmonic mean of 0.61. Their density-of-states mass, with all bands and valleys, is 2.09 mₑ. At the edge's own wavevector, the next band lies 0.18 eV lower. Among the states within 0.1 eV of the edge, that vertical distance falls to about 0.02 eV.", "With a gap under 0.1 eV the masses are unsure, since a slight error in the levels could close it, or change a light mass greatly."]}, "run_times": {"this_property": ["r²SCAN single point with band energies, 6 runs (12 atoms, 84 k-points): from 17 s (bands at 64 k-points) to 44 s (bands at 320 k-points) on 16 vCPUs (AMD EPYC), summing to 3.6 min.", "r²SCAN single point with band energies (12 atoms, 84 k-points, bands at 1 k-point): 22 s on 4 vCPUs (AMD EPYC).", "BoltzTraP2, band interpolation and Boltzmann transport (12 atoms, 4 bands, 706 irreducible k-points): 28 s on 4 vCPUs (AMD EPYC).", "Together these used 61 vCPU-minutes."]}}